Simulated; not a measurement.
{"material": "amorphous SiO₂/largely crystalline HfO₂ with an oxide layer of 50% Mg and 50% Nb", "family": "dipole layers between amorphous silica and largely crystalline hafnia", "design": {"dopant": "Nb", "codopant": "Mg", "share": 50}, "added_cations_1e14_per_cm2": {"Mg": 3.63, "Nb": 3.63}, "method": "Learned potentials made this structure. NEP89 quenched the two films, and PET-MAD relaxed them, and then, with every mass set to 25 u, melted the middle of the stack at 5000 K, held it at 3200 K for 4.5 ps, cooled it to 1400 K in 9 ps and then to 100 K, and relaxed it. r²SCAN at 500 eV (PAW, Γ point, dipole correction) then relaxed it for up to 12 steps, towards 0.12 eV/Å. Atoms tagged 0 stayed where the potentials put them, and those tagged 2 moved as one body. The undoped stacks' and crystalline oxides' values were calculated beforehand in the DFT code, with the same PAW files. A threshold shift is the vacuum step of a blank, which is the same stack with a layer of HfO₂, less this stack's.", "check_against_measurements": "This method missed its check: for six elements, differences between mean shifts were 0.32 V off, where 0.25 was allowed and predicting no change gives 0.44. That supports a large change's direction, and not its size. The other quantities are unchecked. No measured shift was compared for Nb.", "limits": "There is no silicon channel, gate metal or fixed charge, and the layer was put at the interface by hand. The potentials have no explicit long-range electrostatics. PET-MAD's energies favour large dipoles more than r²SCAN's do, so it probably exaggerates differences between layers. The slab's free faces can set its gap. The melt's height is fixed by an assumed volume for each oxide, which the added thickness mostly repeats.", "note": "This is one small glass. Its step scatters from glass to glass by 0.6 to 1.2 V, depending on the layer, so only the mean of many is a prediction. A state's shares are as the DFT code divides it among the atoms, and another division would give other shares.", "zero_of_the_shifts": "The blank only adds HfO₂ to HfO₂, which should shift nothing, yet its vacuum step lies 0.26 ± 0.05 V from that of the stack with no layer, for an unknown cause. So the zero of these shifts is unsure by about that much, and those from the blank were mostly more negative than the measured ones. This layer's mean shift is negative from the blank and positive from the stack with no layer, so the calculation doesn't show which way it moves a threshold.", "threshold_shift_of_all_cells_V": {"mean": -0.062, "standard_error": 0.082, "cells": 128, "mean_from_the_stack_with_no_layer": 0.203}, "r2SCAN": {"vacuum_step_hafnia_less_silica_eV": 0.039, "slab_gap_eV": 2.864, "highest_filled_state_shares": {"O": 0.95, "Si": 0.0, "Hf": 0.05, "Mg": 0.0, "Nb": 0.0}, "lowest_empty_state_shares": {"O": 0.32, "Si": 0.01, "Hf": 0.0, "Mg": 0.0, "Nb": 0.66}, "threshold_shift_V": -1.378, "largest_force_left_eV_per_angstrom": 0.116, "dopants": {"Mg": {"effective_coordination_number": 4.26, "oxygen_bond_angstrom": 1.986, "share_of_its_oxygens_on_Si": 0.31, "share_of_its_oxygens_on_Hf": 0.62}, "Nb": {"effective_coordination_number": 3.92, "oxygen_bond_angstrom": 1.868, "share_of_its_oxygens_on_Si": 0.44, "share_of_its_oxygens_on_Hf": 0.31}}, "Si_O_Si_bridges": 41, "oxygens_on_one_Si": 14, "O_O_bonds": 0}, "structure_from_the_learned_potentials": {"cell_angstrom": [10.5, 10.5, 29.0], "elements": "O Si O O O O Si O O O Si O O O Si O O Si O Si O Si O O O Si O Si Si O Si Si O O O O Si O O O O O Si O O O O O Si Si Si Si O O O O O O O O Si O O Si Si Si O O Si O Si O Hf O O O Hf Hf Hf O O O Hf Hf O O O Hf Hf O O Hf O O O O Hf O O Hf Hf Hf O O O O O O Hf O Hf O O O O O Hf O Hf Hf O Hf O Hf O O O O O O Hf O Hf O O O O O Hf Hf O O O O O O Mg O Nb O O O O Nb O Mg O Mg O O Nb O Mg Nb O O", "tags": "1010111101100101101110101000101111011100001000010010101001000001011011002222222111221221121211111221122211222111212121212121212122112212121112111111111111111111111111", "positions_angstrom": [[4.089, 2.538, 16.485], [9.276, 6.598, 8.737], [1.391, 10.424, 10.342], [2.996, 5.014, 5.02], [9.466, 0.87, 10.41], [7.398, 7.145, 11.979], [8.244, 4.712, 14.072], [1.619, 9.292, 16.885], [1.563, 6.036, 6.751], [8.682, 6.09, 10.149], [0.395, 0.92, 11.164], [9.256, 2.443, 7.304], [2.486, 1.594, 8.744], [0.932, 6.824, 16.433], [8.118, 1.306, 7.193], [7.303, 9.936, 10.541], [3.656, 4.933, 12.029], [5.619, 5.34, 8.291], [4.075, 0.655, 10.897], [2.997, 10.124, 10.292], [7.342, 3.297, 13.613], [3.418, 9.474, 7.274], [2.923, 0.655, 13.135], [8.483, 7.932, 8.218], [5.272, 10.164, 13.124], [4.455, 5.193, 5.722], [5.246, 6.572, 5.36], [1.819, 4.564, 6.087], [5.646, 10.06, 14.715], [4.248, 5.209, 7.38], [4.377, 0.855, 12.467], [1.753, 2.849, 9.515], [7.44, 5.958, 14.673], [1.742, 1.092, 15.254], [0.328, 7.123, 8.683], [6.75, 4.535, 11.512], [1.635, 8.168, 15.723], [3.002, 3.812, 9.77], [0.644, 3.569, 8.591], [4.739, 2.2, 7.437], [10.146, 8.079, 6.309], [4.772, 8.794, 6.698], [7.919, 5.692, 11.546], [6.522, 4.073, 7.771], [7.016, 1.912, 6.159], [3.622, 9.763, 8.876], [6.17, 6.789, 7.818], [5.139, 2.326, 12.556], [5.922, 2.996, 6.68], [5.887, 7.631, 6.445], [7.818, 0.868, 10.151], [8.675, 8.676, 6.793], [0.395, 0.561, 12.764], [8.685, 10.321, 6.841], [1.063, 2.389, 10.902], [0.257, 4.085, 5.984], [2.465, 3.141, 6.608], [8.976, 5.114, 12.666], [2.119, 8.528, 7.127], [7.323, 1.287, 8.608], [10.026, 3.853, 7.437], [3.101, 0.407, 6.541], [5.366, 3.873, 5.42], [6.562, 3.023, 12.16], [0.922, 7.451, 7.19], [1.55, 0.204, 13.913], [7.319, 2.05, 11.157], [9.201, 5.213, 7.838], [3.561, 5.15, 10.432], [5.033, 5.446, 9.79], [3.167, 1.871, 7.289], [7.318, 8.254, 5.955], [9.67, 2.524, 22.451], [8.315, 9.528, 23.911], [3.064, 6.024, 23.921], [8.314, 6.024, 23.913], [9.682, 6.023, 22.444], [7.013, 4.271, 23.55], [9.682, 9.525, 22.442], [9.518, 5.825, 20.208], [1.627, 6.671, 12.867], [5.681, 6.421, 16.788], [1.768, 7.774, 23.551], [7.02, 7.774, 23.542], [4.178, 6.043, 20.392], [8.256, 0.788, 21.961], [5.865, 2.526, 23.979], [0.26, 2.571, 18.75], [0.108, 5.894, 18.172], [3.006, 4.266, 21.97], [3.793, 4.952, 14.962], [1.76, 0.776, 23.558], [10.278, 7.79, 18.84], [4.059, 9.521, 20.378], [4.089, 4.633, 18.212], [7.05, 6.075, 20.32], [5.608, 6.296, 18.974], [0.612, 2.524, 23.98], [5.535, 4.272, 22.166], [0.013, 9.671, 18.135], [2.739, 4.377, 19.795], [4.43, 6.024, 22.448], [0.286, 4.272, 22.168], [5.874, 6.029, 23.971], [8.656, 6.329, 17.338], [9.484, 2.661, 20.38], [3.019, 7.776, 21.967], [5.534, 0.778, 22.166], [4.418, 2.526, 22.458], [1.702, 2.567, 20.156], [2.958, 0.765, 19.816], [9.342, 4.064, 18.243], [5.876, 9.523, 23.972], [9.412, 1.164, 15.704], [5.545, 7.776, 22.154], [4.345, 0.833, 18.307], [7.013, 0.777, 23.55], [6.962, 2.332, 19.6], [4.43, 9.526, 22.45], [3.778, 6.049, 16.689], [3.056, 2.527, 23.939], [2.749, 7.955, 19.875], [8.257, 4.265, 21.962], [8.039, 4.174, 19.904], [0.623, 6.028, 23.975], [9.102, 9.532, 20.247], [3.064, 9.527, 23.922], [4.23, 2.694, 20.136], [0.286, 0.778, 22.167], [3.005, 0.788, 21.972], [5.401, 2.726, 18.385], [1.309, 9.118, 14.348], [1.762, 4.271, 23.557], [8.307, 2.526, 23.93], [3.769, 7.422, 18.226], [0.297, 7.775, 22.158], [1.689, 6.175, 19.662], [8.27, 7.776, 21.957], [8.473, 7.634, 19.869], [7.512, 7.811, 16.703], [8.907, 9.101, 16.967], [0.622, 9.522, 23.974], [7.016, 2.663, 16.836], [6.568, 4.544, 18.455], [1.8, 1.222, 18.012], [10.288, 8.152, 11.173], [6.514, 7.339, 13.654], [6.705, 0.76, 14.858], [1.495, 7.561, 11.263], [2.92, 8.781, 11.26], [1.395, 4.229, 18.14], [9.651, 0.932, 18.449], [1.616, 9.635, 19.63], [3.168, 1.023, 16.594], [2.427, 6.296, 10.161], [7.881, 4.573, 16.929], [8.945, 3.945, 15.296], [8.344, 0.919, 19.975], [4.719, 7.158, 13.153], [3.044, 7.428, 15.27], [7.977, 2.043, 15.37], [6.461, 8.686, 15.042], [8.365, 8.491, 10.964], [3.402, 6.074, 13.557], [6.843, 8.009, 18.602], [4.336, 10.265, 15.64]]}, "structure_after_r2SCAN": {"cell_angstrom": [10.5, 10.5, 29.0], "elements": "O Si O O O O Si O O O Si O O O Si O O Si O Si O Si O O O Si O Si Si O Si Si O O O O Si O O O O O Si O O O O O Si Si Si Si O O O O O O O O Si O O Si Si Si O O Si O Si O Hf O O O Hf Hf Hf O O O Hf Hf O O O Hf Hf O O Hf O O O O Hf O O Hf Hf Hf O O O O O O Hf O Hf O O O O O Hf O Hf Hf O Hf O Hf O O O O O O Hf O Hf O O O O O Hf Hf O O O O O O Mg O Nb O O O O Nb O Mg O Mg O O Nb O Mg Nb O O", "tags": "1010111101100101101110101000101111011100001000010010101001000001011011002222222111221221121211111221122211222111212121212121212122112212121112111111111111111111111111", "positions_angstrom": [[4.337, 2.991, 16.439], [9.276, 6.598, 8.737], [1.529, 10.492, 10.5], [2.996, 5.014, 5.02], [9.554, 0.88, 10.438], [7.559, 7.266, 12.106], [8.416, 4.743, 14.024], [1.92, 9.776, 16.921], [1.563, 6.036, 6.751], [8.684, 6.152, 10.155], [0.476, 1.013, 11.223], [9.256, 2.443, 7.304], [2.486, 1.594, 8.744], [1.312, 7.279, 16.553], [8.118, 1.306, 7.193], [7.362, 10.022, 10.593], [3.684, 5.047, 12.098], [5.619, 5.34, 8.291], [4.255, 0.691, 10.878], [3.13, 10.164, 10.343], [7.622, 3.292, 13.575], [3.418, 9.474, 7.274], [3.042, 0.842, 13.047], [8.483, 7.932, 8.218], [5.459, 10.407, 13.183], [4.455, 5.193, 5.722], [5.246, 6.572, 5.36], [1.819, 4.564, 6.087], [5.913, 10.347, 14.75], [4.248, 5.209, 7.38], [4.525, 1.005, 12.446], [1.785, 2.887, 9.508], [7.456, 5.845, 14.646], [2.046, 1.489, 15.216], [0.328, 7.123, 8.683], [6.845, 4.667, 11.603], [1.934, 8.618, 15.789], [3.026, 3.853, 9.792], [0.644, 3.569, 8.591], [4.739, 2.2, 7.437], [10.146, 8.079, 6.309], [4.772, 8.794, 6.698], [8.018, 5.817, 11.608], [6.522, 4.073, 7.771], [7.016, 1.912, 6.159], [3.622, 9.763, 8.876], [6.17, 6.789, 7.818], [5.279, 2.478, 12.518], [5.922, 2.996, 6.68], [5.887, 7.631, 6.445], [7.89, 0.933, 10.161], [8.675, 8.676, 6.793], [0.487, 0.814, 12.845], [8.685, 10.321, 6.841], [1.093, 2.481, 10.899], [0.257, 4.085, 5.984], [2.465, 3.141, 6.608], [9.145, 5.216, 12.64], [2.119, 8.528, 7.127], [7.323, 1.287, 8.608], [10.026, 3.853, 7.437], [3.101, 0.407, 6.541], [5.366, 3.873, 5.42], [6.733, 3.122, 12.169], [0.922, 7.451, 7.19], [1.711, 0.536, 13.954], [7.444, 2.197, 11.082], [9.201, 5.213, 7.838], [3.578, 5.187, 10.494], [5.044, 5.449, 9.797], [3.167, 1.871, 7.289], [7.318, 8.254, 5.955], [9.936, 3.105, 22.514], [8.581, 10.109, 23.975], [3.33, 6.604, 23.985], [8.58, 6.604, 23.976], [9.948, 6.604, 22.508], [7.279, 4.852, 23.614], [9.948, 10.106, 22.506], [9.772, 6.4, 20.236], [1.748, 6.903, 12.971], [5.915, 6.957, 16.802], [2.034, 8.354, 23.615], [7.286, 8.355, 23.606], [4.452, 6.598, 20.442], [8.522, 1.369, 22.025], [6.131, 3.107, 24.043], [0.544, 3.127, 18.808], [0.36, 6.434, 18.251], [3.272, 4.847, 22.034], [3.896, 5.337, 15.112], [2.026, 1.357, 23.622], [10.476, 8.347, 18.836], [4.323, 10.094, 20.431], [4.38, 5.15, 18.272], [7.306, 6.604, 20.358], [5.879, 6.795, 18.997], [0.878, 3.105, 24.044], [5.801, 4.852, 22.23], [0.294, 10.241, 18.159], [3.023, 4.935, 19.863], [4.696, 6.605, 22.512], [0.552, 4.852, 22.232], [6.14, 6.61, 24.034], [8.952, 6.832, 17.124], [9.762, 3.248, 20.429], [3.285, 8.357, 22.03], [5.8, 1.359, 22.23], [4.684, 3.106, 22.521], [1.984, 3.105, 20.204], [3.229, 1.316, 19.866], [9.61, 4.622, 18.263], [6.142, 10.103, 24.036], [9.755, 1.434, 15.828], [5.811, 8.356, 22.218], [4.612, 1.383, 18.353], [7.279, 1.358, 23.613], [7.223, 2.91, 19.691], [4.696, 10.106, 22.514], [4.01, 6.596, 16.749], [3.322, 3.108, 24.003], [3.032, 8.507, 19.941], [8.523, 4.846, 22.026], [8.312, 4.742, 19.94], [0.889, 6.608, 24.039], [9.374, 10.104, 20.312], [3.33, 10.108, 23.986], [4.507, 3.248, 20.19], [0.552, 1.359, 22.231], [3.271, 1.368, 22.035], [5.694, 3.246, 18.445], [1.462, 9.475, 14.425], [2.027, 4.852, 23.621], [8.573, 3.107, 23.994], [4.044, 7.95, 18.286], [0.563, 8.356, 22.222], [1.948, 6.748, 19.729], [8.536, 8.357, 22.021], [8.731, 8.223, 19.958], [7.787, 8.359, 16.78], [9.146, 9.666, 17.047], [0.888, 10.102, 24.037], [7.314, 2.978, 16.927], [6.881, 5.071, 18.422], [2.063, 1.742, 18.02], [10.38, 8.228, 11.191], [6.661, 7.397, 13.823], [7.067, 0.955, 14.907], [1.593, 7.662, 11.316], [3.096, 8.799, 11.262], [1.674, 4.791, 18.229], [9.93, 1.491, 18.531], [1.882, 10.168, 19.662], [3.452, 1.481, 16.609], [2.426, 6.326, 10.221], [8.163, 5.026, 16.84], [9.236, 4.115, 15.25], [8.624, 1.498, 20.047], [4.904, 7.276, 13.141], [3.325, 7.894, 15.257], [8.29, 2.265, 15.496], [6.702, 8.935, 15.028], [8.47, 8.624, 11.086], [3.54, 6.279, 13.6], [7.13, 8.509, 18.664], [4.652, 10.673, 15.711]]}, "run_times": ["melt and quench of 2 cells with the learned potential PET-MAD, 64 runs (166 atoms): 3,460 to 5,289 s each on 4 vCPUs (AMD EPYC).", "r²SCAN relaxation, 128 runs (166 atoms): 103 to 1,461 s each on 16 vCPUs (AMD EPYC, Intel Xeon).", "HSE06 single point, 4 runs (166 atoms): 423 to 511 s each on 16 vCPUs (AMD EPYC)."]}